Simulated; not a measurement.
{"formula": "Ba4AlGe3", "space_group": "Pmm2", "property": "electric field gradients and quadrupole couplings", "method": {"name": "r²SCAN", "program": "dft", "known_error": "These runs use the DFT code's usual PAW data, as the ground state did."}, "notes": ["The gradients are for atoms at rest. Vzz is the tensor's principal value of largest size. A coupling is the size of eQVzz/h, for the isotope's tabulated quadrupole moment Q (Stone, IAEA, INDC(NDS)-0833, 2021). A site's number counts its element's sites in the structure's order.", "The gradients are those of the magnetic state, whose order, uneven filling of the orbitals or slight distortion can give a site a gradient or an asymmetry that the structure's symmetry forbids. Where it makes a site's atoms differ, the largest is given. An NQR line leaves out the hyperfine field of that order, which would split it."], "caution": "Some of these results are doubtful; see the notes after them.", "values": {"sites": {"Ba1": {"Vzz_1e21_V_per_m2": 2.6, "asymmetry": 0.15, "isotope": "137Ba", "quadrupole_coupling_size_MHz": 14.9, "highest_NQR_line_MHz": 7.45}, "Ba2": {"Vzz_1e21_V_per_m2": -4.22, "asymmetry": 0.26, "isotope": "137Ba", "quadrupole_coupling_size_MHz": 24.1, "highest_NQR_line_MHz": 12.2}, "Ba3": {"Vzz_1e21_V_per_m2": 2.37, "asymmetry": 0.4, "isotope": "137Ba", "quadrupole_coupling_size_MHz": 13.5, "highest_NQR_line_MHz": 6.93}, "Ba4": {"Vzz_1e21_V_per_m2": 2.9, "asymmetry": 0.98, "isotope": "137Ba", "quadrupole_coupling_size_MHz": 16.6, "highest_NQR_line_MHz": 9.53}, "Al": {"Vzz_1e21_V_per_m2": 1.41, "asymmetry": 0.74, "Vzz_axis": "along b", "isotope": "27Al", "quadrupole_coupling_size_MHz": 4.99, "highest_NQR_line_MHz": 1.38}, "Ge1": {"Vzz_1e21_V_per_m2": -12.0, "asymmetry": 0.81, "isotope": "73Ge", "quadrupole_coupling_size_MHz": 56.8, "highest_NQR_line_MHz": 8.94}, "Ge2": {"Vzz_1e21_V_per_m2": -2.48, "asymmetry": 0.84, "isotope": "73Ge", "quadrupole_coupling_size_MHz": 11.7, "highest_NQR_line_MHz": 1.84}, "Ge3": {"Vzz_1e21_V_per_m2": -12.7, "asymmetry": 0.72, "isotope": "73Ge", "quadrupole_coupling_size_MHz": 60.0, "highest_NQR_line_MHz": 9.57}}}, "structure": {"cell": {"a": 4.347, "b": 5.09, "c": 12.365}, "sites": [["Ba", "1a", 0, 0, 0], ["Ba", "1b", 0, 0.5, 0.4833], ["Ba", "1c", 0.5, 0, 0.2649], ["Ba", "1d", 0.5, 0.5, 0.7707], ["Al", "1a", 0, 0, 0.6827], ["Ge", "1b", 0, 0.5, 0.1942], ["Ge", "1c", 0.5, 0, 0.5625], ["Ge", "1d", 0.5, 0.5, 0.0699]], "relaxed_in": "r²SCAN", "starting_structure": "a calculated one from the Alexandria database"}, "ground_state": {"method": "r²SCAN", "program": "dft", "energy_above_hull_meV_per_atom": 33, "magnetic_order": "ferromagnetic", "kind_of_order_is_decided_in_this_method": false}, "notes_on_the_results": {"notes": ["By Löwdin's projections in the DFT code, Al's p orbital along the axis of Vzz holds 0.69 electrons, and the two across it 0.73 each on average. These counts move charge from anions to cations, so they compare only between sites with like neighbours, and to about 0.03 electron. In our tests an imbalance of under 0.2 electron followed the gradient poorly.", "At Ba1, Ba2, Ba3, Ba4, Ge1, Ge2 and Ge3, a coarser mesh of k-points may change the gradient by up to a quarter, or by 0.04 × 10²¹ V/m² where it is small.", "Where the asymmetry is near 1, Vzz's sign and axis say little.", "The remaining notes are on the crystal's structure and ground state.", "The magnetic order is undecided, since no order with opposed spins was tried. DFT often gives a metal weak moments that the real one lacks, so this one's may not be real."]}, "run_times": {"this_property": ["r²SCAN single point with electric field gradients (8 atoms, 1,440 k-points, spin-polarised): 41 s on 16 vCPUs (AMD EPYC).", "r²SCAN single point with electric field gradients on a coarser k-mesh as a check (8 atoms, 704 k-points, spin-polarised): 2.8 min on 4 vCPUs (Intel Xeon).", "r²SCAN single point, 2 runs (8 atoms, 324 k-points, spin-polarised): 51 to 54 s each on 16 vCPUs (AMD EPYC).", "Together these used 50 vCPU-minutes."]}}